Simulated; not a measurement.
{"title": "SiCl₂ leaving (*Ge)SiCl₃, on Si(100)-(2×1), with one Cl on each dimer atom (after 2 Cl₂)", "sort": "elimination of a divalent product", "process": "chemical etching, by neutral molecules or atoms in a vacuum, with no ions, light or solvent", "equation": "(*Ge)SiCl₃ → *GeCl + SiCl₂(g)", "notation": "A star marks an atom that is bound to the rest of the solid, a dot a dangling bond, and (g) one molecule or atom in the gas.", "surface": "Si(100)-(2×1), with one Cl on each dimer atom. Ge took the place of three of the Si atoms that bind the reacting atom to the solid. The surface had already been through (*Ge)₂(*GeCl)SiCl + Cl₂(g) → (*Ge)₂SiCl₂ + *GeCl₂. Then came (*Ge)₂SiCl₂ + Cl₂(g) → (*Ge)SiCl₃ + *GeCl. Each earlier step gave the lowest such product that a search found, whatever its barrier.", "series": [{"series": "A surface atom hands back one end group and leaves with two (the surface: Si(100)-(2×1), with one Cl on each dimer atom; the site: 1; the atom's end groups: Cl₃; the atom's bonds to the solid: 1; the earlier steps: 2 × Cl₂; the group that moves: Cl)", "what_changes": "the atom's replaced neighbours", "here": "3 Ge"}, {"series": "A surface atom hands back one end group and leaves with two (the surface: Si(100)-(2×1), with one X on each dimer atom; the site: 1; the atom's end groups: X₃; the atom's bonds to the solid: 1; the earlier steps: 2 × X₂; the atom's replaced neighbours: 3 Ge; the group that moves: X)", "what_changes": "the halogen X", "here": "Cl"}], "method": {"slab": "The slab was cut from the bulk crystal, with 7 atomic layers and an H-capped back. The lowest 2 layers and their H are held. For this record DFT relaxed all but the 32 held atoms of the slab's 84 (Ge₃Si₅₃H₁₆Cl₁₂), in a periodic cell of 10.87 by 10.87 Å at 90° (1.18 nm²) that is 27.5 Å high.", "dft": "Plane-wave PAW DFT, with a cutoff of 510 eV (around which the plane waves fade out), a 2×2 mesh of k-points shifted from Γ by 0.5 and 0.5 of a step, Gaussian smearing of 0.01 eV and a dipole correction. Each gas is one molecule in a box, at the same cutoff. Structures were converged on r²SCAN+rVV10's own forces, to 0.03 eV/Å unless a doubt says otherwise, by our optimiser, in which a learned potential only chooses the next point. Each energy is then a single point with a search for lower electronic states, magnetic ones included. The values in HSE06-D3(BJ), rev-vdW-DF2, RPBE and ωB97M-V are such single points on r²SCAN+rVV10's structures, and not those methods' own minima or saddles. RPBE has no dispersion term, so can put a state that dispersion binds, as it does a large adsorbed molecule, far too high.", "search": "Paths were searched with the potential PET-MAD (PET-MAD-S 1.6, learned from r²SCAN without spin), with D3(BJ) added. From 3 choices of reacting atoms it relaxed 301 poses with the bonds half made, tried to climb from 19 of them to saddles, and drove the bonds from 30 other starts, and found 8 paths, repeats included. One of the lowest paths was then tried in DFT. A path, or another reaction altogether, may exist. Beside those counts, a second search from 31 new starts, with another learned potential, offered DFT no further path. The lowest product was also sought by a second search, from new starts.", "zero_point_terms": "They are harmonic, from the vibrations of 10 atoms at and around the reacting bonds, with all the others held.", "warnings": "The optimiser's points go through the program's interface for dynamics, which can warn of a trajectory's energy whenever the search jumps to an unrelated structure. A real change of electronic state at a given structure shows against its single point, and is then listed as a doubt."}, "known_errors": ["Against seven measured activation energies of eliminations from silanes, halodisilanes and germanes in the gas, r²SCAN+rVV10 with zero-point terms was off by 0.18 eV on average (8%), and missed our mark on the changes between like reactions (0.28 eV off, or about 100% of their mean size). On those molecules ωB97M-V (7%) and CCSD(T) (5%) met our marks. Taking SiF₂, SiCl₂, GeCl₂ or GeBr₂ out of a whole dimer on a perfect (100) terrace needed about twice the energy that their measured desorption temperatures imply (2.1 eV or 93% more, for an assumed prefactor of 10¹⁴ per second), which missed our mark, so a real face probably loses them by another route.", "In a random 44 steps with a whole barrier, a harder search from another seed moved that by a mean 0.04 eV (3%), and lowered no highest saddle by over 0.05 eV, but in two it found only a barrier 0.3 or 0.5 eV (5 or 48%) higher. Of eight with a partial or stray path, it lowered one by 1.05 eV (75% of those barriers' mean). Of 11 with no barrier, it gave a saddle in one. ", "Energies are electronic ones, extrapolated to no smearing, with no zero-point, thermal or entropy terms and no spin–orbit coupling. They hold for this slab and coverage, and the slab's size wasn't varied for this case.", "A surface that earlier steps prepared may not be in its lowest form. ", "The earlier steps leave the group in a pit, where its neighbours' new atoms can press on it, and its leaving relieves that strain. "], "doubts": ["Some of these results are doubtful; see the notes after them."], "reacting_bonds": {"mechanism_searched": "The reacting Si atom hands Cl to the Ge atom below it, and leaves.", "where_the_product's_search_began": "directly", "bonds_to_form": ["Ge41–Cl81"], "bonds_to_break": ["Si49–Cl81", "Si49–Ge41"]}, "outcome": "No path for this step was found, so the barrier is unknown. The search ended thus: “What was to leave only moved into another bond.” The product is the lowest that a separate search with the potential found, relaxed by DFT.", "values": [{"quantity": "barrier", "definition": "No path was found.", "eV": null}, {"quantity": "reaction energy", "definition": "The energy of the products apart less that of the surface before the step. It's negative where the step releases energy. The surface after is the lowest of 2 relaxed forms.", "eV": {"r²SCAN+rVV10": 1.29, "HSE06-D3(BJ)": 1.38, "rev-vdW-DF2": 1.02, "RPBE": -0.32, "ωB97M-V": 1.18}, "agreement": "The slab's 4 methods with dispersion agree on the sign, and span 0.36 eV, or 28% of r²SCAN+rVV10's value. RPBE, without dispersion, has the opposite sign to r²SCAN+rVV10.", "zero_point_term_to_add_eV": {"r²SCAN+rVV10": -0.05}}], "states": {"about": "All of these are r²SCAN+rVV10's, unless a key names another method. An atom's number is its place in the cell, and a bonded neighbour is any atom within about 1.3 times the sum of the covalent radii, which at a saddle can be a mere contact. Energies count from the surface before the step, with any arriving gas far away. Bader's charges are left out where their basins were doubtful, and on a slab with covalent bonds between like atoms, where their signs can mislead. Löwdin's are on another scale, and are too positive by the electrons that their orbitals miss, as their mean shows. A slab's gap and edges are those of the whole thin slab at its k-points, surface states and underside included, so they aren't the material's own. Those points omit Γ, so they can overstate even the slab's gap, and serve only to compare states. Where a molecule has no bound empty level, its LUMO is a state of its box. The dipole is the whole cell's, and is positive where its positive end is on top.", "in_order": [{"state": "the surface before the step", "is": "a minimum", "energy_eV": 0.0, "lengths_Å": {"Ge41–Cl81": 3.53, "Si49–Cl81": 2.09, "Si49–Ge41": 2.54}, "bonded_neighbours_Å": {"Ge41": "Si50 2.42, Si37 2.45, Si34 2.48, Si49 2.54", "Si49": "Cl73 2.08, Cl83 2.08, Cl81 2.09, Cl82 2.64, Cl84 2.67, Ge41 2.54", "Cl81": "Si49 2.09"}, "loewdin_charges_e": {"Ge41": -0.09, "Si49": 0.88, "Cl81": -0.21, "mean of all atoms": 0.04}, "gap_eV": {"r²SCAN+rVV10": 1.59, "HSE06-D3(BJ)": 2.04}, "band_edges_from_the_vacuum_eV": {"r²SCAN+rVV10": {"highest_filled": -6.45, "lowest_empty": -4.86}, "HSE06-D3(BJ)": {"highest_filled": -6.77, "lowest_empty": -4.73}}, "dipole_e_Å": -0.83}, {"state": "the surface after the step", "is": "a minimum", "lengths_Å": {"Ge41–Cl81": 2.18}, "bonded_neighbours_Å": {"Ge41": "Cl81 2.18, Si37 2.36, Si50 2.36, Si34 2.38", "Cl81": "Ge41 2.18"}, "loewdin_charges_e": {"Ge41": 0.18, "Cl81": -0.2, "mean of all atoms": 0.04}, "gap_eV": {"r²SCAN+rVV10": 1.54, "HSE06-D3(BJ)": 2.0}, "band_edges_from_the_vacuum_eV": {"r²SCAN+rVV10": {"highest_filled": -6.35, "lowest_empty": -4.81}, "HSE06-D3(BJ)": {"highest_filled": -6.68, "lowest_empty": -4.68}}, "dipole_e_Å": -0.79}, {"state": "the leaving gas", "is": "a molecule of SiCl₂", "bonded_neighbours_Å": {"Si49": "Cl83 2.08, Cl73 2.08"}, "loewdin_charges_e": {"Si49": 0.6, "mean of all atoms": 0.06}, "homo_lumo_gap_eV": {"r²SCAN+rVV10": 3.3, "HSE06-D3(BJ)": 4.12}}]}, "structures": {"about": "Positions in Å of the reacting groups and the atoms that hold them, with the vacuum along +z. The minima and saddles are r²SCAN+rVV10's. The slab is periodic in its plane, so two bonded atoms may be printed a cell apart.", "the surface before the step": "Si34 2.77 8.09 12.61; Si37 5.40 5.47 12.41; Ge41 4.21 6.75 14.13; Si49 3.46 6.12 16.47; Si50 6.21 7.76 15.05; Cl73 3.06 8.15 16.72; Cl81 5.32 5.68 17.31; Cl82 3.48 3.55 15.86; Cl83 2.26 5.42 18.02; Cl84 1.23 5.67 15.07", "the surface after the step": "Si34 2.68 8.16 12.38; Si37 5.52 5.42 12.18; Ge41 4.34 6.92 13.55; Si50 6.05 7.74 14.96; Cl81 3.65 5.46 15.02; Cl82 4.24 3.21 16.94; Cl84 0.73 5.26 15.62"}, "notes_on_the_results": {"doubts": ["The layer is crowded, with a Cl of the reacting atom 3.10 Å from another atom's, and the energies include that strain or its relief."]}, "run_times": ["r²SCAN+rVV10 relaxation, with the learned potential PET-MAD choosing the steps, 10 runs (80 to 84 atoms): 29 to 91 s each on 16 vCPUs (AMD EPYC).", "r²SCAN+rVV10 single point, with a search for lower electronic states, 10 runs (80 to 84 atoms): 59 to 110 s each on 16 vCPUs (AMD EPYC, Intel Xeon).", "search for the lowest product with the learned potential PET-MAD and D3(BJ), 3 runs (82 to 84 atoms): 127 to 363 s each on 16 vCPUs (AMD EPYC).", "r²SCAN+rVV10 relaxation of a molecule in the DFT code, with the learned potential PET-MAD choosing the steps, 2 runs (2 to 3 atoms): 10 to 23 s each on 8 vCPUs (AMD EPYC).", "r²SCAN+rVV10 single point of a molecule in the DFT code, with a search for lower electronic states, 2 runs (2 to 3 atoms): 13 to 34 s each on 8 vCPUs (AMD EPYC).", "relaxations with the learned potential PET-MAD and D3(BJ) (84 atoms): 291 s on 8 vCPUs (AMD EPYC).", "search for the step's paths with the learned potential PET-MAD and D3(BJ), 2 runs (84 atoms): 1,423 to 2,534 s each on 16 vCPUs (Intel Xeon).", "starts for a second search with the learned potential PET-MAD and D3(BJ), 2 runs (84 atoms): 209 to 225 s each on 8 vCPUs (Intel Xeon).", "searches for saddles and their ends with a learned potential, and not DFT, 2 runs (84 atoms): 70 to 74 s each on one shared H100.", "r²SCAN+rVV10 search for saddles and their ends in the DFT code, with the learned potential PET-MAD choosing the steps, 2 runs (84 atoms): 190 to 533 s each on 16 vCPUs (AMD EPYC, Intel Xeon).", "first guesses at the step's saddles with the learned potential PET-MAD and D3(BJ) (84 atoms): 179 s on 16 vCPUs (Intel Xeon).", "relaxations with a learned potential, and not DFT (81 atoms): 12 s on one shared H100.", "checks of the proposed structures with the learned potential PET-MAD and D3(BJ) (84 atoms): 26 s on 8 vCPUs (AMD EPYC).", "rev-vdW-DF2 single point of a molecule in the DFT code, with a search for lower electronic states (3 atoms): 18 s on 8 vCPUs (AMD EPYC).", "RPBE single point of a molecule in the DFT code, with a search for lower electronic states (3 atoms): 6 s on 8 vCPUs (AMD EPYC).", "HSE06-D3(BJ) single point of a molecule in the DFT code, with a search for lower electronic states (3 atoms): 18 s on 8 vCPUs (AMD EPYC).", "ωB97M-V single point of a molecule in the DFT code, with a search for lower electronic states (3 atoms): 24 s on 8 vCPUs (AMD EPYC).", "rev-vdW-DF2 single point, with a search for lower electronic states, 2 runs (81 to 84 atoms): 54 to 67 s each on 16 vCPUs (Intel Xeon).", "RPBE single point, with a search for lower electronic states, 2 runs (81 to 84 atoms): 29 to 43 s each on 16 vCPUs (AMD EPYC).", "HSE06-D3(BJ) single point, with a search for lower electronic states, 2 runs (81 to 84 atoms): 14 to 16 s each on one H200.", "ωB97M-V single point, with a search for lower electronic states, 2 runs (81 to 84 atoms): 35 to 36 s each on one H200.", "r²SCAN+rVV10 force constants by finite differences in the DFT code, 2 runs (81 to 84 atoms): 276 to 439 s each on 16 vCPUs (AMD EPYC).", "r²SCAN+rVV10 force constants by finite differences in the DFT code (3 atoms): 30 s on 8 vCPUs (AMD EPYC)."]}